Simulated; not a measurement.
{"material": "amorphous Si₇₆Al₂₄ oxide", "nominal_atomic_percent": {"Al": 8.33, "O": 65.28, "Si": 26.39}, "how_its_cells_were_made": "The learned potential PET-MAD-S 1.6 cooled 6 melts of about 98 atoms (starting temperature 4000 to 4500 K) at 89 to 99 K/ps, with its pressure corrected to DFT's, to 45% of their starting temperature, and then to 300 K in a few ps. VASP, in r²SCAN+rVV10 without spin, then relaxed each glass's atoms and volume at 0 K. Springs kept the hot anions from pairing. So fast a quench leaves more disorder than a real glass has, and the composition may really crystallise or unmix.", "cell": "Number 3 of 6. One cell's values scatter about the glass's.", "atoms_in_the_cell": {"Al": 8, "O": 64, "Si": 26}, "structure": {"method": "A learned potential's quench, last relaxed in r²SCAN+rVV10 by our DFT code.", "cubic_cell_side_angstrom": 11.356, "positions_angstrom": {"Al": [[0.0, 5.8, 1.0], [7.28, 0.36, 8.88], [7.73, 9.78, 4.81], [5.57, 10.25, 2.92], [2.26, 9.27, 4.53], [2.77, 0.51, 3.76], [10.67, 5.19, 8.01], [11.18, 3.04, 10.92]], "O": [[11.08, 11.15, 6.92], [6.35, 4.39, 5.48], [3.97, 10.24, 9.72], [0.94, 5.03, 7.52], [3.51, 1.45, 9.9], [5.67, 5.66, 10.92], [6.42, 10.91, 4.45], [10.5, 1.19, 1.89], [0.68, 6.78, 11.13], [9.22, 3.03, 11.26], [9.84, 9.66, 8.61], [5.08, 8.6, 3.0], [1.84, 10.92, 5.15], [7.58, 8.57, 3.63], [0.6, 10.58, 1.33], [9.05, 5.12, 4.06], [2.99, 11.17, 0.63], [7.79, 1.1, 0.95], [6.75, 7.36, 1.3], [2.74, 7.83, 9.75], [1.12, 5.74, 4.89], [9.7, 4.96, 6.62], [2.83, 6.55, 6.76], [10.28, 7.12, 5.05], [1.42, 1.78, 6.31], [3.54, 8.78, 5.54], [2.59, 10.15, 2.97], [8.62, 0.47, 7.86], [4.51, 0.29, 3.3], [0.63, 9.28, 10.14], [10.06, 10.93, 11.0], [2.75, 4.02, 5.83], [3.75, 2.39, 7.55], [5.09, 3.57, 9.51], [8.42, 3.34, 2.34], [5.87, 1.24, 8.67], [6.05, 2.35, 3.67], [4.51, 8.31, 7.96], [1.0, 8.26, 4.09], [1.58, 1.55, 3.06], [0.42, 1.45, 10.97], [8.4, 2.74, 4.87], [7.37, 10.78, 10.3], [7.79, 6.6, 5.8], [7.65, 4.39, 9.6], [5.35, 0.57, 0.05], [6.66, 3.37, 0.36], [9.85, 6.5, 8.87], [11.25, 6.39, 2.59], [7.55, 7.23, 10.1], [6.15, 1.68, 5.92], [10.44, 3.96, 9.42], [2.24, 8.61, 0.81], [5.27, 6.79, 6.02], [0.31, 4.16, 0.69], [10.75, 3.14, 3.59], [8.82, 9.93, 6.09], [9.7, 8.36, 10.89], [6.26, 6.27, 3.63], [5.21, 8.21, 10.59], [10.95, 0.76, 4.53], [3.71, 1.55, 5.05], [9.39, 5.7, 11.24], [6.62, 10.27, 1.57]], "Si": [[11.34, 1.67, 3.22], [2.9, 2.47, 6.21], [1.53, 8.07, 10.79], [10.4, 9.6, 10.13], [1.88, 5.34, 6.26], [3.95, 0.15, 10.74], [9.58, 10.64, 7.33], [2.11, 10.08, 1.42], [6.29, 7.15, 11.12], [9.21, 3.58, 3.73], [6.8, 2.9, 5.04], [6.21, 4.25, 10.43], [6.41, 7.69, 2.86], [6.81, 11.29, 0.37], [0.24, 6.86, 4.1], [11.09, 0.37, 0.6], [4.58, 2.15, 8.89], [4.11, 8.64, 9.49], [9.14, 7.04, 10.19], [9.09, 4.37, 10.29], [0.61, 0.47, 5.77], [4.01, 7.63, 6.56], [5.39, 1.09, 4.53], [7.96, 2.67, 0.99], [9.24, 5.95, 5.46], [6.4, 5.99, 5.23]]}}, "density": {"method": "The volume that VASP's r²SCAN+rVV10 gave after the learned potential's quench.", "known_error": "It was 4% from the measured density (root mean square) in 45 oxide glasses and dense films.", "g_per_cm3": 2.23}, "thermal_conductivity": {"method": "Calculated by the harmonic theory of Allen and Feldman, in r²SCAN+rVV10 without spin, by our plane-wave PAW DFT code. That relaxed the cell's atoms again at its volume, to 0.003 eV/Å, and found its force constants by perturbation theory, at 500 eV and Γ. They were interpolated to 4×4×4 wavevectors, with the long-ranged forces of the Born charges. A mode's diffusivity sums its couplings to the others by the heat flux, and we gave that sum's delta function a Gaussian's standard deviation of 1.5 meV, which is four spacings of the lower half of the modes. The modes have Bose–Einstein statistics, and the structure is frozen at every temperature. Anharmonicity, the long free paths of sound waves, any electrons' heat and a film's interfaces are left out.", "known_error": "It usually reads low, and it failed its check on films. For about 55 bulk oxide glasses at room temperature, it gave a median 0.8 of the measured value, and 0.65 to 1.1 for eight in ten. About a quarter of those were measured as diffusivities, which we multiplied by our own heat capacities. For 19 oxide and nitride films the median was 0.8 too, but that range was 0.5 to 1.6, and it predicted the changes between one laboratory's films no better than assuming none. In–Zn and In–Ga–Zn oxides read 0.45 to 0.75, and no oxide of Hf or Zr could be checked. Other temperatures are nearly unchecked, and the cold values can be much lower still, as Si₃N₄'s was at 100 K.", "at_300_k_w_per_m_k": 0.916, "along_x_y_and_z_at_300_k_w_per_m_k": [0.902, 0.911, 0.936], "by_temperature_w_per_m_k": {"100 K": 0.442, "150 K": 0.622, "200 K": 0.75, "250 K": 0.845, "300 K": 0.916, "400 K": 1.01, "500 K": 1.08, "600 K": 1.11}}, "dielectric_response": {"method": "Perturbation theory in r²SCAN+rVV10 by our DFT code, on a shifted 2×2×2 mesh, with the ions' part from the harmonic modes at Γ. One soft mode can dominate that part in a cell.", "known_error": "These weren't themselves checked against measurements. In 356 oxide cells both constants were a median 2% above those of a method in VASP, whose static constant erred by about 25% against measured oxides. That one was 1.6 to 1.8 times too high for five of nine films with much La or Zr, and only 0.4 to 0.6 of the four highest measured constants, those of Nb₂O₅, SrTa₂O₆, LaLuO₃ and a bismuth borate.", "electronic_dielectric_constant": 2.18, "static_dielectric_constant": 4.24, "mean_born_charges_e": {"Al": 2.57, "O": -1.61, "Si": 3.18}}, "run_times": ["r²SCAN+rVV10 relaxation, perturbation theory with a field and Allen–Feldman sums in our DFT code (98 atoms): 461 s on 16 vCPUs (AMD EPYC)."]}